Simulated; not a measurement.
{"formula": "Ba3Ta6Si4O26", "space_group": "P-62m", "property": "Bader charges", "method": {"name": "r²SCAN, with Bader's analysis of the density", "program": "our DFT code", "known_error": "In our tests on over 100 crystals, our DFT code's and VASP's mean charges of an element differed by 0.01 e in the median, and by about 0.3 e at most, in perchlorates, where our DFT code's match a calculation with all the electrons."}, "notes": ["Sites are numbered by element in the order of the structure's list, and are given only where an element's atoms differ by 0.05 e or more.", "A Bader charge is not an oxidation state: in a salt it's usually smaller, and in an alloy it also counts how the atoms share the space.", "Our own script averages the atoms' charges, and gives any maximum of the density on a bond between two like atoms of a non-metal or metalloid to those atoms.", "The values leave out spin–orbit coupling.", "The remaining notes are on the crystal's structure and ground state.", "In a wide-gap oxide of Ti, V, Nb, Ta, Mo or W, the gap in r²SCAN is typically 0 to 15% below the measured edge of absorption, by our tests."], "structure": {"cell": {"a": 9.034, "c": 7.737}, "sites": [["Ba", "3f", 0.3972, 0, 0], ["Ta", "6i", 0.7618, 0, 0.256], ["Si", "4h", "1/3", "2/3", 0.2933], ["O", "2d", "1/3", "2/3", 0.5], ["O", "3f", 0.773, 0, 0], ["O", "3g", 0.7197, 0, 0.5], ["O", "6i", 0.1786, 0, 0.2676], ["O", "12l", 0.1826, 0.6948, 0.2151]], "relaxed_in": "r²SCAN", "starting_structure": "a measured one from the Crystallography Open Database"}, "values": {"mean_charges_e": {"Ba": 1.67, "Ta": 3.09, "Si": 3.34, "O": -1.42}, "charges_of_unlike_sites_e": {"O1": -1.69, "O2": -1.27, "O3": -1.22, "O4": -1.25, "O5": -1.55}, "mean_basin_volumes_Å3": {"Ba": 23.0, "Ta": 9.0, "Si": 2.8, "O": 15.3}}, "ground_state": {"method": "r²SCAN", "program": "our DFT code", "energy_above_hull_meV_per_atom": 0, "magnetic_order": "none"}, "notes_on_the_results": {"notes": ["The basins leave out 3% of the cell, where the density is under 0.001 electrons per bohr³."]}, "run_times": {"this_property": ["Our DFT code, r²SCAN single point with Bader charges (39 atoms, 80 k-points): 31 s on 16 vCPUs (AMD EPYC)."]}}